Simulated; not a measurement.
{"formula": "Ag2Ir3O8", "space_group": "C2/m", "property": "magnetic ground state among collinear orders", "method": {"name": "r²SCAN", "program": "dft", "known_error": "On oxides and halides that come out as metals without a U in our tests, it told rightly whether a magnet has a net moment or is an antiferromagnet in 25 of 44, and gave moments to 32 of 38 that have no magnetic order. Its competing phases and elements may have used any of our builds. Put on one zero, their energies agreed within 0.13 meV per atom in nine of ten, but about one magnetic run in fifty ended in another state."}, "notes": ["The moments are spins alone, and a site's is that within a sphere whose radius is about 0.4 of its atom's shortest bond.", "A label such as Ir2 counts that element's sites, in the structure's order.", "The values with spin–orbit coupling rest on a further run, with no atom moved and the spins started along c. All the others leave it out.", "Without a U, r²SCAN can turn an insulating oxide or halide with moments into a metal.", "r²SCAN can give a metal moments that are too large, or that the real one lacks, and can choose the wrong order."], "caution": "Some of these results are doubtful; see the notes after them.", "structure": {"cell": {"a": 10.456, "b": 6.224, "c": 5.331, "beta": 101.18}, "sites": [["Ag", "4i", 0.3025, 0, 0.9373], ["Ir", "2a", 0, 0, 0], ["Ir", "4h", 0, 0.2573, 0.5], ["O", "4i", 0.0966, 0, 0.6994], ["O", "4i", 0.3955, 0, 0.3462], ["O", "8j", 0.0929, 0.2219, 0.2243]], "relaxed_in": "r²SCAN", "starting_structure": "a calculated one from the Alexandria database"}, "values": {"magnetic_order": "antiferromagnetic", "kind_of_order_is_decided_in_this_method": false, "net_moment_μB_per_formula_unit": 0.0, "site_moments_μB": {"Ir2": [0.17, -0.17], "O2": [0.06, -0.06], "O3": [0.06, -0.06]}, "with_spin_orbit": {"sizes_of_spin_moments_μB": {"Ir": 0.0}}, "without_it_on_the_same_k_points": {"sizes_of_spin_moments_μB": {"Ir": {"from": 0.0, "to": 0.18}}}, "list_of_orders": [{"order": "the ground state's order (spins opposed in none of the Ir2–Ir2 pairs at 3.03 Å, none at 5.22 Å and all at 5.33 Å)", "energy_meV_per_magnetic_atom": -3.0}, {"order": "spins opposed in none of the Ir2–Ir2 pairs at 3.03 Å, all at 5.22 Å and none at 5.33 Å", "energy_meV_per_magnetic_atom": -2.3}, {"order": "spins opposed in all of the Ir2–Ir2 pairs at 3.03 Å, none at 5.22 Å and all at 5.33 Å", "energy_meV_per_magnetic_atom": -0.7}, {"order": "parallel spins", "energy_meV_per_magnetic_atom": 0}]}, "ground_state": {"method": "r²SCAN", "program": "dft", "energy_above_hull_meV_per_atom": 98}, "notes_on_the_results": {"notes": ["By their coarse meshes of k-points, the list's energies can be several meV off.", "The magnetic order is undecided, since the lowest states are too close to rank with confidence. One of them has a net moment of 0.8 μB per formula unit, and the values are for another. Spins are parallel out to 5.23 Å, and opposed in all of the Ir2–Ir2 pairs at 5.33 Å and in none at 6.08 Å. The spins form alternating (001) layers, 5.2 Å apart.", "This is the lowest state found from 16 collinear starts. The list's distances and energies, per magnetic atom, are from rougher runs with fewer k-points, on the structure relaxed from parallel spins. With the two compared states relaxed and with the full k-points, this state lies 1.8 meV per magnetic atom below parallel spins. The list leaves out further states, from +1.4 up. The atoms that count as magnetic here are 2/3 of the Ir.", "Spin–orbit coupling takes the ground state's density of states at the Fermi level from 0.41 to 0.61 per eV per atom. So large a change may come from a sharp peak, and is then unreliable.", "The moments vanish in a run with spin–orbit coupling, so the magnetic order that is given may exist only without it."]}}